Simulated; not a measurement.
{"formula": "Cu2ZnSiSe2S2", "space_group": "C2", "property": "quasiparticle band gap", "method": {"name": "G₀W₀ from r²SCAN with the DFT code's correction for the incomplete basis, without phonons or spin–orbit coupling, but for the values that name the coupling", "program": "The DFT code, with the basis correction from", "known_error": "In our tests on 40 compounds of Cu, G₀W₀ from r²SCAN with the basis correction and the self-energy's diagonal alone missed 26 measured band gaps by 0.3 eV on average (by 14% in the median) and by 0.8 at worst, and was too wide in 6 and too narrow in 20. It lay from 0.19 eV below to 0.78 eV above the 14 measured optical gaps, which excitons can lower, and differed from them by 7% in the median. Spin–orbit coupling was included in those tests."}, "notes": ["For the gap with spin–orbit coupling, each band edge is moved as the coupling moves it in r²SCAN."], "structure": {"cell": {"a": 12.006, "b": 5.363, "c": 5.373, "beta": 116.04}, "sites": [["Cu", "4c", 0.2502, 0, 0.2811], ["Zn", "2a", 0, 0.4911, 0], ["Si", "2b", 0, 0.0148, 0.5], ["Se", "4c", 0.1277, 0.7682, 0.8631], ["S", "4c", 0.1204, 0.2381, 0.3859]], "relaxed_in": "r²SCAN", "starting_structure": "a calculated one from the Open Quantum Materials Database"}, "values": {"band_gap_eV": 2.12, "gap_type": "direct", "valence_top_at": "Γ", "conduction_bottom_at": "Γ", "least_direct_gap_eV": 2.12, "numerical_error_eV": 0.25, "quasiparticle_weight_at_valence_top": 0.73, "quasiparticle_weight_at_conduction_bottom": 0.79, "gap_between_the_same_states_in_r²SCAN_eV": 1.24, "gap_between_the_same_states_with_bare_exchange_eV": 10.0, "band_gap_with_spin_orbit_eV": 2.1, "least_direct_gap_with_spin_orbit_eV": 2.1}, "ground_state": {"method": "r²SCAN", "program": "dft", "energy_above_hull_meV_per_atom": 10, "band_gap_eV": 1.24, "magnetic_order": "none"}, "notes_on_the_results": {"notes": ["On 100 k-points, with the screening and the empty bands cut off at 100 eV, G₀W₀'s gap is an unconverged 1.71 eV between the final edge states. Extrapolating the mesh, from 48 and 100 points, changes that by +0.01 eV. The DFT code's own correction for the incomplete basis, taken from two further runs on that finer mesh, one without it and one with it and with the program's own choice of bands and screening cutoff, changes it by +0.39 eV. The numerical error is about ±0.25 eV, mostly from the basis. The basis's share of that error isn't measured for this crystal, but is taken as 40% of the correction, and at least 0.25 eV.", "The compact d levels of Cu and Zn converge very slowly with the basis in GW, so where they form a band edge, the gap rests on the DFT code's correction for that basis, and may be off by a few tenths of an eV. Its accuracy isn't established for Zn, where the error may be larger.", "Spin–orbit coupling changes r²SCAN's gap by under 0.02 eV.", "As is usual, this G₀W₀ takes only the self-energy's diagonal, and linearises the quasiparticle equation. The weights Z are from the runs without the basis correction.", "The DFT code gives the quasiparticle levels and their correction for the basis, and our own scripts extrapolate them in k-points and interpolate them onto a denser mesh of k-points."]}, "run_times": {"this_property": ["G₀W₀@r²SCAN quasiparticle energies with their ground state, 2 runs (8 atoms, 402 bands, 100 eV screening cutoff): 21 s (48 k-points) and 50 s (100 k-points) on 16 vCPUs (AMD EPYC).", "r²SCAN single point with band energies (8 atoms, 60 k-points, bands at 35 k-points): 19 s on 4 vCPUs (AMD EPYC 7R43).", "G₀W₀@r²SCAN quasiparticle energies without the basis correction, with their ground state (8 atoms, 100 k-points, 402 bands, 100 eV screening cutoff): 2.0 min on 4 vCPUs (Intel Xeon).", "G₀W₀@r²SCAN quasiparticle energies with the basis correction, with their ground state (8 atoms, 100 k-points, 262 bands, 100 eV screening cutoff): 2.6 min on 4 vCPUs (Intel Xeon).", "r²SCAN+SOC single point with band energies (8 atoms, 60 k-points, with a search for the band edges over many further k-points): 10 s on 16 vCPUs (AMD EPYC).", "Together these used 41 vCPU-minutes."]}}